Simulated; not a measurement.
{"formula": "NaLa2CoO6", "space_group": "P2_1/c", "property": "orbital make-up of the electronic states", "method": {"name": "r²SCAN+U (U = 2.3 eV on Co), with Löwdin's projections of the states", "program": "our DFT code", "known_error": "In our tests on eleven compounds of Cr to Ni, VASP's U, which acts on other orbitals than our DFT code's, gave the d states 1 to 9 points more of the valence edge, in one made the lowest empty state another band's, and moved the d states' centre up by up to 0.4 eV and the anion's p down by up to 0.6 in the five where those were compared, while another choice of orbitals often changes a share by 10 to 60% of itself."}, "notes": ["Our DFT code projects the states on free atoms' orbitals, made orthogonal by Löwdin's method, and our own script averages over energy, so counts and shares are approximate.", "A shell's centre is the mean energy of the middle 80% of its filled states, over all its element's atoms, and its marks are the means around their 10% and 90% points. Its count includes its share of the bonds, so a formally empty shell has one too.", "What a shell has below the lowest energy that is counted, as in the 2s bands of N, O and F, is left out, so its count can be short.", "Energies are from the valence-band top, and states are counted down to −12 eV. A shell may have gaps between its marks, so its centre is a mean and needn't be a level. Weight in a distant band can pull a mark far out, and the centre too.", "The U lowers the filled states of the shell that it acts on and raises the empty ones, so these figures depend on its size.", "The shares of the highest filled and the lowest empty state are means over any states that are degenerate with them. Those within 0.3 eV can differ, since a flatter band nearby can outweigh that state.", "The rest of the states lies in shells that aren't named, such as most elements' outer s, or in no orbital, as between the atoms. Most metals' empty p shells aren't projected on, so their neighbours' counts and shares take in part of that weight.", "The d shell of La is wide enough to take in part of the neighbours' states, so its weight in the filled states can be too high.", "The f shell of La is empty in the free atom, so its count is mixed in from other states, and its weight in the filled states depends much on the projection.", "The remaining notes are on the crystal's structure and ground state.", "In our tests on oxides, the gap in r²SCAN with a U missed measured ones by 0.5 eV on average, and was about as often too wide as too narrow.", "r²SCAN+U can choose the wrong magnetic order, or give one to a crystal that really has none."], "caution": "The crystal's structure or ground state is in some doubt; see the notes after the results.", "values": {"filled_shells": {"La 5d": {"electrons_per_atom": 1.1, "centre_eV": -2.24, "lower_mark_eV": -4.3, "upper_mark_eV": -0.7}, "La 4f": {"electrons_per_atom": 0.2, "centre_eV": -1.38, "lower_mark_eV": -3.6, "upper_mark_eV": -0.3}, "Co 3d": {"electrons_per_atom": 6.7, "centre_eV": -4.61, "lower_mark_eV": -6.3, "upper_mark_eV": -1.3}, "O 2p": {"electrons_per_atom": 4.8, "centre_eV": -1.82, "lower_mark_eV": -4.2, "upper_mark_eV": -0.3}}, "shares_within_0.3_eV_of_the_valence_band_top_percent": {"O 2p": 91, "Co 3d": 3, "La 5d": 2, "La 4f": 2, "the rest": 3}, "shares_within_0.3_eV_of_the_conduction_band_bottom_percent": {"Co 3d": 66, "O 2p": 28, "La 5d": 3, "La 4f": 1, "the rest": 2}, "shares_of_the_highest_filled_state_percent": {"O 2p": 93, "La 5d": 2, "La 4f": 1, "Co 3d": 1, "the rest": 3}, "shares_of_the_lowest_empty_state_percent": {"Co 3d": 65, "O 2p": 28, "La 5d": 4, "La 4f": 1, "the rest": 2}}, "structure": {"cell": {"a": 5.525, "b": 5.728, "c": 9.58, "beta": 124.98}, "sites": [["Na", "2a", 0, 0, 0], ["La", "4e", 0.2607, 0.0535, 0.7492], ["Co", "2d", 0.5, 0, 0.5], ["O", "4e", 0.1928, 0.0258, 0.2742], ["O", "4e", 0.2715, 0.6821, 0.0409], ["O", "4e", 0.3668, 0.2292, 0.0488]], "relaxed_in": "r²SCAN+U (U = 2.3 eV on Co)", "starting_structure": "a calculated one from the Alexandria database"}, "ground_state": {"method": "r²SCAN+U", "program": "our DFT code", "energy_above_hull_meV_per_atom": 85, "magnetic_order": "antiferromagnetic"}, "notes_on_the_results": {"notes": ["The remaining notes are on the crystal's structure and ground state.", "The electrons with a U may settle in several states, and this is the lowest that a search found in this cell."]}, "run_times": {"this_property": ["Our DFT code, r²SCAN+U single point with density of states (40 atoms, 45 k-points, 360-point k-mesh for the density of states, spin-polarised): 3.1 min on 16 vCPUs (Intel Xeon)."]}}